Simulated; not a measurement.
{"formula": "Ca2NiRh2", "space_group": "Immm", "property": "plasma frequency and Fermi velocity", "method": {"name": "r²SCAN", "program": "The DFT code and BoltzTraP2 26.3.1", "known_error": "In our tests on 28 metals, its plasma frequencies missed the measured ones by 13% in the median and were mostly too high, most of all in the magnets Fe and FeSn, at 1.7 and 2.6 times the measured."}, "notes": ["BoltzTraP2 interpolated the bands from 2289 irreducible k-points. The sums over the Fermi surface are at 300 K, without spin–orbit coupling. The plasma frequency is Drude's, unscreened. All electrons are taken to have one mean free path λ, which isn't calculated. Correlations that make electrons heavier are left out.", "These are the figures of the magnetic order that is given, and can change much with that order."], "caution": "The crystal's structure or ground state is in some doubt; see the notes after the results.", "structure": {"cell": {"a": 4.267, "b": 5.11, "c": 8.901}, "sites": [["Ca", "4i", 0, 0, 0.3023], ["Ni", "2b", 0, 0.5, 0.5], ["Rh", "4g", 0, 0.254, 0]], "relaxed_in": "r²SCAN", "starting_structure": "a calculated one from the Alexandria database"}, "values": {"plasma_frequency_eV": 4.56, "rms_fermi_velocity_1e5_m_per_s": 5.44, "resistivity_times_mean_free_path_1e-16_ohm_m2": 14.4, "lowest_plasma_frequency_eV": 1.51, "highest_plasma_frequency_eV": 6.47, "resistivity_times_mean_free_path_along_best_axis_1e-16_ohm_m2": 7.18, "resistivity_times_mean_free_path_along_worst_axis_1e-16_ohm_m2": 110}, "ground_state": {"method": "r²SCAN", "program": "dft", "energy_above_hull_meV_per_atom": 60, "magnetic_order": "antiferromagnetic", "kind_of_order_is_decided_in_this_method": false}, "notes_on_the_results": {"notes": ["The plasma frequency is 6.47 eV along b, 4.26 along a and 1.51 along c, with a root mean square of 4.56. On their own k-mesh, these sums have 0.52 states per eV and atom at the Fermi level.", "The resistivity times λ is 7.18 × 10⁻¹⁶ Ω m² along b, 16.6 along a and 110 along c, with a harmonic mean of 14.4.", "The remaining notes are on the crystal's structure and ground state.", "The magnetic order is undecided, since the lowest states are too close to rank with confidence. DFT often gives a metal weak moments that the real one lacks, so this one's may not be real.", "The ground state leaves out spin–orbit coupling, which is strong on Rh, and can change or remove the moments, and with them the order and any gap."]}, "run_times": {"this_property": ["r²SCAN single point with band energies, 11 runs (10 atoms, 480 k-points, spin-polarised): from 39 s (bands at 431 k-points) to 63 s (bands at 572 k-points) on 16 vCPUs (AMD EPYC), summing to 9.4 min.", "BoltzTraP2, band interpolation and Boltzmann transport, 4 runs (10 atoms, 20 bands): from 11 s (115 irreducible k-points) to 47 s (2,289 irreducible k-points) on 4 vCPUs (AMD EPYC), summing to 86 s.", "Together these used 2.6 vCPU-hours."]}}